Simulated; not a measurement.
{"formula": "Be2TeSe", "space_group": "I-42d", "property": "point defect", "of": {"defect": "N on Te's site"}, "method": {"name": "HSE06 supercell at one k-point, with the atoms held where r²SCAN left them after a search in PBEsol, and corrected for its size", "program": "VASP 6.6.1, with our DFT code for the band gap and the permittivities, and pydefect 0.10.1 for the correction"}, "notes": ["Charges from +1 to −1 were calculated, in a supercell of 48 atoms whose images lie 10.1 Å apart. There, at one mean-value k-point, away from Γ, VASP relaxed eight defect structures with PBEsol, and then, with r²SCAN, the best at each charge that the defect held. A relaxation stops, often at its first step in the second functional, once it is predicted to gain under 4 meV more in the first or 8 meV in the second, and that gain is counted. One that runs out of steps may have up to 50 meV left. The size correction (after Kumagai and Oba) uses a static permittivity of 8.0.", "Only the nearest neighbours are listed, so longer bonds may be left out.", "The remaining notes are on the crystal's structure and ground state.", "The gap in r²SCAN is typically 20 to 30% too narrow, by our tests.", "With spin–orbit coupling a gap in r²SCAN is usually too narrow, so it needn't be nearer the real one than the gap without."], "caution": "Some of these results are doubtful; see the notes after them.", "values": {"host_band_gap_eV": 2.95, "stable_charges": [0, -1], "transition_levels": [{"charges": "0/-1", "above_valence_band_eV": 0.1, "below_conduction_band_eV": 2.86, "kind": "shallow acceptor"}]}, "structure": {"cell": {"a": 5.412, "c": 10.811}, "sites": [["Be", "8d", 0.2779, 0.25, 0.125], ["Te", "4a", 0, 0, 0], ["Se", "4b", 0, 0, 0.5]], "relaxed_in": "r²SCAN", "starting_structure": "a calculated one from the Alexandria database"}, "ground_state": {"method": "r²SCAN", "program": "our DFT code", "energy_above_hull_meV_per_atom": 28, "magnetic_order": "none"}, "notes_on_the_results": {"notes": ["VASP then ran HSE06 on two of the defect's structures and on the perfect cell, with the atoms held. Those are the states that were stable in r²SCAN or might become so, and the hybrid hasn't tested any other charge. The valence-band top is the perfect cell's highest level, moved by r²SCAN's step from its k-point to the true top, and the gap of 3.0 eV is HSE06's by our DFT code. These values leave out spin–orbit coupling, which narrows the ground state's gap by 0.19 eV.", "As the Fermi level rises through the gap, the defect's charge goes from 0 to −1. (0/−1) is shallow: no deeper state of its hole was found, and a hydrogen-like model with a calculated band mass of 0.45 free-electron masses binds it by roughly 0.096 eV. No positive state was found to be stable in the gap.", "Counting from the valence-band top, the study from r²SCAN's energies, in the same gap, has (0/−1) shallow, about 0.096 eV from the valence-band top by a hydrogen-like model.", "At a charge of −1, it has 4 Be at 1.72 Å, where Te had 4 Be at 2.43 Å, and 4 Be atoms have moved 0.7 Å towards the defect's site.", "In HSE06 some of the charge is in a band at a charge of 0, so that state is left out.", "These further numbers aren't settled. A state at a charge of 0 isn't counted, since some of the charge is in a band. If it is counted, then by HSE06's own states, at 0 and −1, (0/−1) lies 0.25 eV above the valence-band top. The energy of so spread a hole depends on the cell. At its one k-point, the perfect crystal's highest filled level lies 0.22 eV below the valence-band top, and the hole gains up to 0.14 eV by exchange with itself.", "A shallow level's depth isn't the hybrid's own, since the model takes its mass and permittivity from the study in r²SCAN. HSE06 often makes so wide a gap too narrow, by a few tenths of an eV or, in the widest, by over 2 eV, so levels may lie further from one edge or both than is given, and one just inside the true gap may be missed."], "on_the_method": {"known_error": "Only two deep acceptors' levels were checked, which were 0.06 and 0.13 eV deeper than measured."}}, "run_times": {"this_property": ["Our DFT code, r²SCAN single point (8 atoms, 75 k-points): 6 s on 4 vCPUs (Intel Xeon Platinum 8375C).", "Our DFT code, HSE06 single point with band energies (8 atoms, 75 k-points, bands at 1 k-point): 41 s on 16 vCPUs (AMD EPYC).", "Our DFT code, r²SCAN single point with band energies (8 atoms, 147 k-points, bands at 4 k-points): 9 s on 4 vCPUs (AMD EPYC).", "Our DFT code, r²SCAN DFPT Γ-point phonons, permittivity and Born charges with their ground state (8 atoms, 5×5×5 k-mesh, further k-points of its own for the field's response): 16 s on 16 vCPUs (AMD EPYC).", "pydefect, finite-size charge corrections, 8 runs: 2 to 3 s each on 4 vCPUs (AMD EPYC), summing to 18 s.", "Its runs, timed or not, include those on the perfect crystal, and the semilocal search for the defect's structures."]}}